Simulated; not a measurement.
{"formula": "YHfCo10", "space_group": "Pmmm", "property": "relaxed structure and formation energy", "method": {"name": "r²SCAN", "program": "dft", "known_error": "On magnetic metals in our tests, it missed measured formation enthalpies by 0.08 eV per atom and volumes by 2% on average. Its competing phases and elements may have used any of our builds. Put on one zero, their energies agreed within 0.13 meV per atom in nine of ten, but about one magnetic run in fifty ended in another state."}, "notes": ["A learned potential took the relaxation's first steps, and DFT finished it. No distortion of lower symmetry was looked for, except any that an order of spins or orbitals brings, so the crystal may be unstable against one.", "The values with spin–orbit coupling rest on a further run, with no atom moved and the spins started along c. All the others leave it out.", "The hull is built from a list of measured and predicted phases of these elements, in the same method. Most of those were relaxed by a learned potential and then loosely by DFT, which in a few left the potential's cell as it was.", "In our tests the cohesive energies of 22 transition metals missed by 0.4 eV per atom on average, and a compound carries its elements' errors in proportion.", "The states at the Fermi level are averaged over about 0.1 eV.", "A label such as Co1 counts that element's sites, in the structure's order.", "The formation energy is relative to hcp Y (ferromagnetic in r²SCAN, unlike the real metal; the moments lower that metal by about 40 meV per Y atom), hcp Hf and ferromagnetic fcc Co (lower in r²SCAN than its usual form).", "Our list of phases has no other structure of this formula, so none was compared.", "r²SCAN puts the magnetic metals Cr, Fe and Co too low in energy beside many of their compounds, so one that has been made can seem unstable, most of all where that element is among its competing phases. In our tests, the formation energies of CoSb, Co₂P, Zr₂Co, HfCo₂, FeGe, FeSi and Cr₃Si lay about 0.1 to 0.2 eV per atom above measured ones, but those of Pt's alloys with Cr or Fe (CrPt₃, FePt, FePt₃ and Fe₃Pt) lay about as far below.", "r²SCAN can give a metal moments that are too large, or that the real one lacks, and can choose the wrong order."], "structure": {"cell": {"a": 3.947, "b": 4.819, "c": 8.375}, "sites": [["Y", "1a", 0, 0, 0], ["Hf", "1g", 0, 0.5, 0.5], ["Co", "1d", 0.5, 0, 0.5], ["Co", "1f", 0.5, 0.5, 0], ["Co", "2q", 0, 0, 0.3449], ["Co", "2r", 0, 0.5, 0.1793], ["Co", "4v", 0.5, 0.2544, 0.257]], "relaxed_in": "r²SCAN", "before_relaxation": {"source": "a calculated one from the Alexandria database", "space_group": "Pmmm", "cell": {"a": 3.96, "b": 4.824, "c": 8.375}, "sites": [["Y", "1a", 0, 0, 0], ["Hf", "1g", 0, 0.5, 0.5], ["Co", "1d", 0.5, 0, 0.5], ["Co", "1f", 0.5, 0.5, 0], ["Co", "2q", 0, 0, 0.3434], ["Co", "2r", 0, 0.5, 0.1806], ["Co", "4v", 0.5, 0.2539, 0.2565]]}}, "values": {"formation_energy_eV_per_atom": -0.082, "energy_above_hull_meV_per_atom": 53, "cohesive_energy_eV_per_atom": 4.89, "band_gap_eV": 0.0, "states_at_fermi_level_per_eV_per_atom": 0.75, "unenhanced_sommerfeld_coefficient_mJ_per_K2_per_mol_of_atoms": 1.77, "density_g_per_cm3": 8.93, "volume_Å3_per_atom": 13.27, "magnetic_order": "ferromagnetic", "kind_of_order_is_decided_in_this_method": true, "net_moment_μB_per_formula_unit": 15.39, "formation_energy_with_spin_orbit_eV_per_atom": -0.083, "band_gap_with_spin_orbit_eV": 0.0, "states_at_fermi_level_with_spin_orbit_per_eV_per_atom": 0.77, "dimensions_of_bonding": 3, "is_polar": false, "nearest_neighbours_Å": {"Co–Co": 2.36, "Hf–Co": 2.69, "Y–Co": 2.84}, "neighbours": {"Y": "18 Co at 2.84 to 3.17 Å", "Hf": "18 Co (6 at 2.69 to 2.74 and 12 at 3.07 to 3.11 Å)", "Co1": "8 Co (4 at 2.36 and 4 at 2.38 Å) and 4 Hf at 3.11 Å [icosahedron]", "Co2": "8 Co (4 at 2.46 and 4 at 2.48 Å) and 4 Y at 3.11 Å [icosahedron]", "Co3": "9 Co at 2.36 to 2.78 Å, 2 Hf at 2.74 Å and 1 Y at 2.89 Å", "Co4": "9 Co (6 at 2.39 to 2.48 and 3 at 2.78 to 3.00 Å), 1 Hf at 2.69 Å and 2 Y at 2.84 Å", "Co5": "8 Co at 2.37 to 2.46 Å, 2 Hf at 3.07 Å and 2 Y at 3.17 Å [icosahedron]"}, "shortest_distances_of_other_pairs_Å": {"Y–Y": 3.95, "Hf–Hf": 3.95}, "lowest_mixture_of_other_formulas": [{"formula": "YCo11", "space_group": "I4_1/amd", "share_of_atoms": 0.42, "formation_energy_eV_per_atom": -0.06, "structure_is_from": "our own calculations"}, {"formula": "Hf6Co23", "space_group": "Fm-3m", "share_of_atoms": 0.403, "formation_energy_eV_per_atom": -0.211, "structure_is_from": "the Materials Project"}, {"formula": "Y3Co8", "space_group": "Im-3m", "share_of_atoms": 0.177, "formation_energy_eV_per_atom": -0.14, "structure_is_by_analogy": true}], "energy_above_that_mixture_meV_per_atom": 53}, "run_times": {"relaxation_and_ground_state": ["The learned potential PET-OMat, first guess at the structure, which DFT may not use (12 atoms): 6 s on 4 vCPUs (Intel Xeon).", "r²SCAN single point (12 atoms, 72 k-points, spin-polarised): 66 s on 4 vCPUs (Intel Xeon).", "r²SCAN single point, 3 runs (spin-polarised, light settings): from 62 s (12 atoms, 280 k-points) to 24 min (24 atoms, 144 k-points) on 16 vCPUs (Intel Xeon), summing to 27 min.", "r²SCAN relaxation, 5 runs (spin-polarised): from 10 s (12 atoms, 252 k-points, 2 steps) to 1.8 min (24 atoms, 128 k-points, 9 steps) on 16 vCPUs, summing to 4.4 min.", "r²SCAN single point (12 atoms, 280 k-points, light settings): 20 s on 4 vCPUs (Intel Xeon).", "r²SCAN single point, 37 runs (spin-polarised): from 6 s (12 atoms, 280 k-points, light settings) to 4.8 min (24 atoms, 300 k-points) on 16 vCPUs, summing to 26 min.", "r²SCAN single point with band energies (12 atoms, 550 k-points, bands at 250 k-points, spin-polarised): 37 s on 16 vCPUs (Intel Xeon).", "r²SCAN single point with density of states (12 atoms, 120 k-points, 960-point k-mesh for the density of states, spin-polarised): 34 s on 16 vCPUs (Intel Xeon).", "r²SCAN+SOC single point with density of states (12 atoms, 120 k-points, 960-point k-mesh for the density of states): 38 s on 16 vCPUs (AMD EPYC).", "Together these used 16 vCPU-hours."]}}